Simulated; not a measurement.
{"formula": "TlVO2(SO4)·3H2O", "space_group": "P2_1", "property": "electric field gradients and quadrupole couplings", "method": {"name": "r²SCAN", "program": "dft", "known_error": "In our tests on 74 crystals, 83 quadrupole couplings of various elements lay typically 10% from the measured ones, and within 25% four times in five, though small ones can be far off."}, "notes": ["The gradients are for atoms at rest. Vzz is the tensor's principal value of largest size. A coupling is the size of eQVzz/h, for the isotope's tabulated quadrupole moment Q (Stone, IAEA, INDC(NDS)-0833, 2021). A site's number counts its element's sites in the structure's order.", "Spin–orbit coupling is left out, which can move the gradients at and beside Tl. In our tests it moved some heavy elements' by next to nothing, and Bi's in Bi₂Se₃ by over half.", "We haven't compared a gradient at Tl with measurement, so the known error doesn't cover it.", "Our tests had no ²H. Where water or a CH₃, NH₃ or NH₄ group turns, a measured coupling is an average, and can be far smaller.", "The remaining notes are on the crystal's structure and ground state.", "In our tests on thirteen oxides of pentavalent V, the gap in r²SCAN was from 13% narrower than the measured one to 30% wider, and more often wider."], "caution": "Some of these results are doubtful; see the notes after them.", "values": {"sites": {"Tl": {"Vzz_1e21_V_per_m2": -4.53, "asymmetry": 0.92}, "V": {"Vzz_1e21_V_per_m2": -7.37, "asymmetry": 0.97, "Vzz_axis": "at 45° to its shortest bond (to O)", "isotope": "51V", "quadrupole_coupling_size_MHz": 9.27, "highest_NQR_line_MHz": 1.79}, "H1": {"Vzz_1e21_V_per_m2": 3.39, "asymmetry": 0.11, "isotope": "2H", "quadrupole_coupling_size_MHz": 0.235, "highest_NQR_line_MHz": 0.182}, "H2": {"Vzz_1e21_V_per_m2": 2.66, "asymmetry": 0.14, "isotope": "2H", "quadrupole_coupling_size_MHz": 0.184, "highest_NQR_line_MHz": 0.144}, "H3": {"Vzz_1e21_V_per_m2": 3.56, "asymmetry": 0.12, "isotope": "2H", "quadrupole_coupling_size_MHz": 0.246, "highest_NQR_line_MHz": 0.192}, "H4": {"Vzz_1e21_V_per_m2": 3.68, "asymmetry": 0.11, "isotope": "2H", "quadrupole_coupling_size_MHz": 0.254, "highest_NQR_line_MHz": 0.198}, "H5": {"Vzz_1e21_V_per_m2": 3.95, "asymmetry": 0.11, "isotope": "2H", "quadrupole_coupling_size_MHz": 0.273, "highest_NQR_line_MHz": 0.212}, "H6": {"Vzz_1e21_V_per_m2": 3.59, "asymmetry": 0.12, "isotope": "2H", "quadrupole_coupling_size_MHz": 0.248, "highest_NQR_line_MHz": 0.193}, "S": {"Vzz_1e21_V_per_m2": -3.07, "asymmetry": 0.27, "isotope": "33S", "quadrupole_coupling_size_MHz": 5.14, "highest_NQR_line_MHz": 2.6}, "O1": {"Vzz_1e21_V_per_m2": 5.55, "asymmetry": 0.32, "isotope": "17O", "quadrupole_coupling_size_MHz": 3.44, "highest_NQR_line_MHz": 1.01}, "O2": {"Vzz_1e21_V_per_m2": -12.5, "asymmetry": 0.7, "isotope": "17O", "quadrupole_coupling_size_MHz": 7.76, "highest_NQR_line_MHz": 2.16}, "O3": {"Vzz_1e21_V_per_m2": 4.49, "asymmetry": 0.84, "isotope": "17O", "quadrupole_coupling_size_MHz": 2.78, "highest_NQR_line_MHz": 0.755}, "O4": {"Vzz_1e21_V_per_m2": 14.4, "asymmetry": 0.33, "isotope": "17O", "quadrupole_coupling_size_MHz": 8.89, "highest_NQR_line_MHz": 2.61}, "O5": {"Vzz_1e21_V_per_m2": -13.4, "asymmetry": 0.75, "isotope": "17O", "quadrupole_coupling_size_MHz": 8.28, "highest_NQR_line_MHz": 2.28}, "O6": {"Vzz_1e21_V_per_m2": -13.9, "asymmetry": 0.79, "isotope": "17O", "quadrupole_coupling_size_MHz": 8.58, "highest_NQR_line_MHz": 2.35}, "O7": {"Vzz_1e21_V_per_m2": 14.5, "asymmetry": 0.33, "isotope": "17O", "quadrupole_coupling_size_MHz": 8.95, "highest_NQR_line_MHz": 2.63}, "O8": {"Vzz_1e21_V_per_m2": 13.1, "asymmetry": 0.07, "isotope": "17O", "quadrupole_coupling_size_MHz": 8.1, "highest_NQR_line_MHz": 2.43}, "O9": {"Vzz_1e21_V_per_m2": 12.9, "asymmetry": 0.15, "isotope": "17O", "quadrupole_coupling_size_MHz": 8.0, "highest_NQR_line_MHz": 2.39}}}, "structure": {"cell": {"a": 6.212, "b": 9.797, "c": 6.703, "beta": 107.99}, "sites": [["Tl", "2a", 0.1794, -0.0034, 0.1784], ["V", "2a", 0.123, 0.3418, 0.3765], ["H", "2a", 0.0266, 0.1083, 0.6489], ["H", "2a", 0.1906, 0.613, 0.2675], ["H", "2a", 0.2794, 0.5499, 0.6921], ["H", "2a", 0.3252, 0.4161, 0.8177], ["H", "2a", 0.3897, 0.6881, 0.076], ["H", "2a", 0.4694, 0.1968, 0.6903], ["S", "2a", 0.4141, 0.847, 0.7346], ["O", "2a", 0.0449, 0.2895, 0.137], ["O", "2a", 0.0681, 0.5538, 0.2881], ["O", "2a", 0.1821, 0.2006, 0.5164], ["O", "2a", 0.1787, 0.8725, 0.5882], ["O", "2a", 0.2258, 0.4559, 0.6887], ["O", "2a", 0.3777, 0.7097, 0.2134], ["O", "2a", 0.4402, 0.3886, 0.3977], ["O", "2a", 0.4419, 0.7019, 0.7885], ["O", "2a", 0.4609, 0.9341, 0.9186]], "relaxed_in": "r²SCAN", "starting_structure": "a calculated one from the Materials Project"}, "ground_state": {"method": "r²SCAN", "program": "dft", "energy_above_hull_meV_per_atom": 1, "magnetic_order": "none"}, "notes_on_the_results": {"notes": ["By Löwdin's projections, V's d orbitals hold 3.22 electrons, and dxy + dx²−y² − (dxz + dyz)/2 − dz² is −0.26, with z along the axis of Vzz. These counts move charge from anions to cations, so they compare only between sites with like neighbours, and to about 0.03 electron. A positive imbalance makes Vzz more positive, but uneven p orbitals, which aren't counted, often outweigh it.", "Where the asymmetry is near 1, Vzz's sign and axis say little."]}, "run_times": {"this_property": ["r²SCAN single point with electric field gradients (36 atoms, 100 k-points): 21 s on 16 vCPUs (AMD EPYC).", "r²SCAN single point (36 atoms, 100 k-points): 36 s on 16 vCPUs (AMD EPYC).", "Together these used 15 vCPU-minutes."]}}